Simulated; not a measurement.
{"formula": "Cd2Sn2AsP3", "space_group": "C2", "property": "spin–orbit splittings at the band edges", "method": {"name": "r²SCAN with spin–orbit coupling", "program": "dft", "known_error": "In our tests on 11 semiconductors with no atom heavier than tellurium, r²SCAN's split-off energies were typically 5% under the measured ones (in Carrier and Wei, arXiv:cond-mat/0403409), while its gaps are usually too narrow, and its spin splittings have had only one test against measurement (Sakano et al., arXiv:1205.3005)."}, "notes": ["The bands, and so the gap, were made self-consistent with spin–orbit coupling, with no atom moved."], "caution": "The crystal's structure or ground state is in some doubt; see the notes after the results.", "values": {"r²SCAN_gap_without_the_coupling_eV": 0.62, "r²SCAN_gap_with_the_coupling_eV": 0.6, "valence_top_at": "Γ", "conduction_bottom_at": "Γ", "valence_split_off_energy_eV": 0.14, "valence_spin_splitting_meV": 2, "valence_spin_splitting_coefficient_α_eV_Å": 0.39, "conduction_spin_splitting_meV": 1, "conduction_spin_splitting_coefficient_α_eV_Å": 0.25}, "structure": {"cell": {"a": 13.078, "b": 5.941, "c": 5.977, "beta": 116.98}, "sites": [["Cd", "4c", 0.1296, 0, 0.87], ["Sn", "4c", 0.1257, 0.5111, 0.3787], ["As", "2a", 0, 0.2562, 0], ["P", "2b", 0, 0.7509, 0.5], ["P", "4c", 0.2504, 0.2594, 0.7409]], "relaxed_in": "r²SCAN+rVV10", "starting_structure": "a calculated one from the Open Quantum Materials Database"}, "ground_state": {"method": "r²SCAN+rVV10", "program": "dft", "energy_above_hull_meV_per_atom": 2, "magnetic_order": "none"}, "notes_on_the_results": {"notes": ["Without the coupling, the valence edge at Γ has three levels within 132 meV. With it, the second pair of levels there lies 93 meV lower than the first, and the third 211 meV lower. That fits one threefold level which the crystal field has split, with a split-off energy of 139 meV, though the levels' orbitals weren't examined.", "Without the coupling, the conduction edge isn't a threefold level that lies clear of the other bands, so it gets no split-off energy.", "Spins at the valence edge: the band's two branches lie 2.3 meV apart. The edge lies 0.003 Å⁻¹ from Γ, where time reversal makes them meet, and under 1 meV higher than the band there. Near Γ they part by 2αk, with a linear coefficient α of 0.39 eV Å roughly along [2 0 3] and 0.06 across it. The spins keep mostly to one axis, roughly along [0 0 1]. Their component along it makes up 97% of their squared length, with each direction of k weighted by its splitting squared.", "Spins at the conduction edge: the band's two branches lie within 1 meV of each other. Near Γ they part by 2αk, with a linear coefficient α of 0.25 eV Å roughly along [1 0 1], 0.21 roughly along [0 0 1], and next to nothing at right angles to both. The spins circle round the point at right angles to k, in Rashba's pattern. Their component along any one axis makes up at most 58% of their squared length, with each direction of k weighted by its splitting squared.", "The remaining notes are on the crystal's structure and ground state.", "At its size, the gap in r²SCAN+rVV10 is typically 20 to 40% too narrow, by our tests, and can be under half the real one."]}, "run_times": {"this_property": ["r²SCAN single point, 2 runs (8 atoms): 7 s (48 k-points) and 19 s (200 k-points) on 4 vCPUs (AMD EPYC).", "r²SCAN single point with band energies (8 atoms, 128 k-points, bands at 194 k-points): 18 s on 16 vCPUs (AMD EPYC).", "r²SCAN single point with band energies (8 atoms, 128 k-points, bands at 5 k-points): 15 s on 4 vCPUs (AMD EPYC).", "r²SCAN+SOC single point with band energies (8 atoms, 75 k-points, with a search for the band edges): 60 s on 16 vCPUs (AMD EPYC).", "Together these used 24 vCPU-minutes."]}}